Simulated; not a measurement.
{"formula": "KMn2O4", "space_group": "P-1", "property": "band gap", "method": {"name": "HSE06, without phonons or spin–orbit coupling", "program": "dft", "known_error": "In our tests on 44 magnetic insulators of 3d metals, HSE06 missed the measured gap, mostly an edge of absorption, by 0.7 eV on average, and was usually too wide."}, "notes": ["Whether the gap is direct is judged in the zone of the magnetic cell, which is twice as large as the crystal's primitive cell and folds its bands.", "The remaining notes are on the crystal's structure and ground state.", "r²SCAN+U can choose the wrong magnetic order, or give one to a crystal that really has none."], "caution": "The crystal's structure or ground state is in some doubt; see the notes after the results.", "values": {"band_gap_eV": 2.06, "gap_type": "indirect", "least_direct_gap_eV": 2.22, "sizes_of_the_largest_moments_within_atomic_spheres_μB": {"Mn": 3.3}}, "structure": {"cell": {"a": 2.98, "b": 5.064, "c": 6.5, "alpha": 104.96, "beta": 91.25, "gamma": 93.48}, "sites": [["K", "1a", 0, 0, 0], ["Mn", "1f", 0.5, 0, 0.5], ["Mn", "1g", 0, 0.5, 0.5], ["O", "2i", 0.0251, 0.2081, 0.6545], ["O", "2i", 0.4653, 0.7408, 0.6638]], "relaxed_in": "r²SCAN+U (U = 1.7 eV on Mn)", "starting_structure": "a calculated one from the Materials Project"}, "ground_state": {"method": "r²SCAN+U", "program": "dft", "energy_above_hull_meV_per_atom": 33, "band_gap_eV": 0.86, "magnetic_order": "antiferromagnetic"}, "notes_on_the_results": {"notes": ["The remaining notes are on the crystal's structure and ground state.", "The crystal lies 33 meV per atom above another structure of this formula, one built by analogy with a form of NaFe₂O₄, in space group Pmmn."]}, "run_times": {"this_property": ["HSE06 single point with band energies (14 atoms, 48 k-points, bands at 5 k-points, spin-polarised): 29 s on 16 vCPUs (AMD EPYC)."]}}